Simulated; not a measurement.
{"formula": "Ga2Te5", "space_group": "Cmc2_1", "property": "point defect", "of": {"defect": "Te vacancy", "site": ["Te", "4a", 0, 0.1442, 0.5707]}, "method": {"name": "r²SCAN+rVV10 supercell at one k-point, searched from several starting structures in PBEsol, corrected for its size, and set against HSE06's band edges", "program": "VASP 6.6.1, with our DFT code for the band edges and the permittivity, and pydefect 0.10.1 for the correction", "known_error": "Seven anion vacancies' levels were 0.6 eV from measured ones on average; formation energies were 0.5 eV off for Schottky and Frenkel pairs, nearly all in halides, and a like calculation of neutral oxygen vacancies was 0.8 eV off."}, "notes": ["Only the nearest neighbours are listed, so longer bonds may be left out.", "The remaining notes are on the crystal's structure and ground state.", "Without spin–orbit coupling, a narrow gap in r²SCAN+rVV10 of a compound of Sb, Te, Hg or Tl can be too wide as well as too narrow."], "caution": "Some of these results are doubtful; see the notes after them.", "structure": {"cell": {"a": 4.163, "b": 16.073, "c": 13.551}, "sites": [["Ga", "4a", 0, 0.0042, 0], ["Ga", "4a", 0, 0.3868, 0.343], ["Te", "4a", 0, 0.014, 0.802], ["Te", "4a", 0, 0.1442, 0.5707], ["Te", "4a", 0, 0.239, 0.2692], ["Te", "4a", 0, 0.3083, 0.9193], ["Te", "4a", 0, 0.3969, 0.5416]], "relaxed_in": "r²SCAN+rVV10", "starting_structure": "a guess, made by putting other elements into another crystal's structure, and relaxing or resizing it with learned potentials"}, "values": {"host_band_gap_eV": 1.24, "stable_charges": [0, -2], "further_charges_may_be_stable": true, "transition_levels": [{"charges": "0/-2", "above_valence_band_eV": 1.03, "below_conduction_band_eV": 0.21}], "formation_energy_with_fermi_level_at_valence_band_top_eV": {"+2": 1.17, "0": 1.14, "-1": 2.26, "-2": 3.2}, "formation_energy_with_fermi_level_in_mid_gap_eV": 1.14, "growth_for_these_energies": {"favours_the_defect": "most", "chemical_potentials_from_elements_at_0_K_eV": {"Te": -0.03}, "in_equilibrium_with": ["solid Ga₂Te₃ from the Materials Project"]}, "opposite_growth": {"chemical_potentials_from_elements_at_0_K_eV": {"Te": 0.0}, "in_equilibrium_with": ["elemental Te"], "adds_to_formation_energy_eV": 0.03}, "capture_of_a_carrier": {"charge_before": -2, "captures": "hole", "zero_phonon_line_eV": 0.94, "relaxation_energy_eV": 0.49, "mean_phonon_energy_meV": 8, "huang_rhys_factor": 60.7, "classical_barrier_to_nonradiative_capture_eV": 0.11, "emission_peak_if_radiative_eV": 0.45, "emission_width_at_300_K_eV": 0.37}}, "ground_state": {"method": "r²SCAN+rVV10", "program": "our DFT code", "energy_above_hull_meV_per_atom": 8, "magnetic_order": "none"}, "notes_on_the_results": {"notes": ["Charges from +2 to −2 were calculated, in a supercell of 56 atoms whose images lie 10.2 Å apart. There, at one mean-value k-point, away from Γ, VASP relaxed 17 defect structures with PBEsol, and then, with r²SCAN+rVV10, the best at each charge that the defect held. A relaxation stops, often at its first step in the second functional, once it is predicted to gain under 4 meV more in the first or 8 meV in the second, and that gain is counted. One that runs out of steps may have up to 50 meV left. The size correction (after Kumagai and Oba) uses a static permittivity of 13 to 92 by axis. Of three sites it is on the one that is lowest at a charge of 0, by 0.07 and 1.11 eV in PBEsol. Its other charges were started only there, and on another site its levels may differ. Of the five sites that Te has, only three were calculated.", "Aligned by the mean electrostatic potential, HSE06's valence-band top lies 0.12 eV below r²SCAN+rVV10's, and its conduction-band bottom 0.18 eV above r²SCAN+rVV10's, whose gap is 0.94 eV with the supercell's settings. These values leave out spin–orbit coupling, which narrows the ground state's gap by 0.06 eV. Unless it is said below, a deep level stays put while those edges move, so its depth changes by that edge's shift.", "The level (0/−2) takes more than one electron at once, but there the charge −1 lies 0.09 eV higher, so near that a negative U isn't shown. No positive state was found to be stable in the gap (though the crossing (+2/0) lies only 0.01 eV inside the valence band).", "At a charge of 0, one Ga atom nearby moves 1.1 Å, and then has 5 Te at 2.77 to 3.08 Å. At a charge of −2, its nearest Ga (at first 2.57 Å away) moves about 0.65 Å inwards, and its 2 nearest Te (at first 3.02 Å away) move about 0.3 Å inwards.", "At a charge of +2 it or the atoms near it can rearrange, but the best such structure that was found misses being stable by 0.03 eV where it comes nearest: its nearest Ga (at first 2.57 Å away) moves about 0.35 Å outwards, and its 2 nearest Te (at first 3.02 Å away) move about 0.15 Å outwards.", "At a charge of −2 the defect can capture a hole from the valence-band top, which frees 0.94 eV. The atoms then move, by 14.4 amu^½ Å in mass-weighted distance, and give 0.49 eV to phonons, so the emission peaks at 0.45 eV. Of that relaxation, 0.06 eV is the correction for the cell's size, mostly for the ions' polarisation beyond it. The motion and its forces are only those within the cell. By the forces that set off that motion, the phonons' mean energy is 8 meV, and so the Huang–Rhys factor is 61. That makes the band 0.15 eV wide at half its height in the cold, and 0.37 eV at 300 K. The two states' parabolas cross 0.11 eV up, which is the classical barrier to capture without light. Any error in HSE06's gap passes into these energies. This capture is at the level (−1/−2), 0.94 eV above the valence-band top and 0.30 eV below the conduction-band bottom. That isn't among the levels above, since the state at a charge of −1 misses being stable by 0.09 eV where it comes nearest. In that state, with one unpaired electron and 51% of the atoms' spin on two Te, one Ga atom nearby moves 1.1 Å towards the site, and then has 5 Te at 2.77 to 3.10 Å. Stiff modes rule the phonons' mean energy, so the Huang–Rhys factor is a lower bound. In our tests in GaN, this method's emission peaks were 0.15 to 0.9 eV too low.", "At a charge of +2 at least one starting structure didn't settle, or rearranged the whole cell, and is left out. That near the conduction-band bottom, and at so high a charge, (0/−2) may not lie in the gap at all, given the error of the correction for the cell's size.", "The remaining notes are on the crystal's structure and ground state.", "The crystal lies 8 meV per atom above another structure of this formula, one from the Materials Project in space group I4/m."]}, "run_times": {"this_property": ["Our DFT code, r²SCAN single point, 2 runs (14 atoms): 18 s (24 k-points) and 36 s (96 k-points) on 4 vCPUs (AMD EPYC).", "Our DFT code, r²SCAN single point with band energies, 2 runs (14 atoms, 24 k-points): 16 s (bands at 34 k-points) and 19 s (bands at 52 k-points) on 16 vCPUs (AMD EPYC).", "Our DFT code, HSE06 single point with band energies (14 atoms, 40 k-points, bands at 5 k-points): 3.9 min on 32 vCPUs (AMD EPYC).", "Our DFT code, r²SCAN single point with band energies (14 atoms, 81 k-points, bands at 4 k-points): 33 s on 4 vCPUs (AMD EPYC).", "Our DFT code, r²SCAN DFPT Γ-point phonons, permittivity and Born charges with their ground state (14 atoms, 81 k-points, 144-point k-mesh for the density and further k-points of its own for the field's response): 4.2 min on 16 vCPUs (AMD EPYC).", "pydefect, finite-size charge corrections, 17 runs: 2 to 4 s each on 4 vCPUs, summing to 45 s.", "Its runs, timed or not, include those on the perfect crystal, and any on an element, but not those behind its hull of competing phases."]}}